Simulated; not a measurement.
{"formula": "MgZr2O5", "space_group": "Cmcm", "property": "surface energy and band edges", "of": {"face": "(1 0 0)", "termination": "MgZr2O5, with MgZr2O5 at 1.99 Å beneath it as cut"}, "method": {"name": "r²SCAN on a slab, with HSE06 for the band edges that are marked so", "program": "dft", "known_error": "In our tests on ten faces, ionisation energies were on average 0.4 eV off in HSE06 and 0.8 in r²SCAN, and up to 1.1 and 1.7 too low (MgO), and seven faces' affinities 0.3 and 0.4 eV off on average, and up to 0.9 and 1.2; the surface energy is untested."}, "notes": ["The band edges are the crystal's own, and leave out the face's states in the gap.", "The cut breaks 7.4 Zr–O (2.08 Å) and 3.7 Mg–O (2.17 Å) bonds per nm², for the two new faces together.", "The slab is bare and stoichiometric. A learned potential (PET-OMat) chose its cut and starting positions, from which r²SCAN relaxed it, with its middle held. A reconstruction may have been missed.", "The remaining notes are on the crystal's structure and ground state.", "The gap in r²SCAN is typically 20 to 30% too narrow, by our tests."], "values": {"surface_energy_J_per_m2": 1.06, "ionisation_energy_eV": 6.52, "electron_affinity_eV": 1.6, "ionisation_energy_hse06_eV": 7.25, "electron_affinity_hse06_eV": 1.21, "gap_at_face_eV": 4.4, "filled_surface_states_above_valence_top_eV": 0.52, "tensile_surface_stress_averaged_over_directions_N_per_m": 1.3, "outer_atoms_move_out_from_slab_middle_A": {"Mg": -0.2, "Zr": -0.07, "O": {"least": -0.04, "greatest": 0.13}}}, "structure": {"cell": {"a": 3.975, "b": 10.375, "c": 10.458}, "sites": [["Mg", "4c", 0, 0.185, 0.25], ["Zr", "8f", 0, 0.1369, 0.5691], ["O", "4c", 0, 0.769, 0.25], ["O", "8f", 0, 0.0486, 0.1138], ["O", "8f", 0, 0.3048, 0.069]], "relaxed_in": "r²SCAN", "starting_structure": "a calculated one from the Open Quantum Materials Database", "slab": {"atoms": 144, "thickness_A": 17.9, "surface_cell": {"a": 10.38, "b": 10.46, "gamma": 90.0}}}, "ground_state": {"method": "r²SCAN", "program": "dft", "energy_above_hull_meV_per_atom": 54, "magnetic_order": "none"}, "run_times": {"this_property": ["The learned potential PET-OMat, first guess at the structure, which DFT may not use (16 atoms): 7 s on 4 vCPUs (Intel Xeon).", "The learned potential PET-OMat, screening and relaxations of candidate slabs, 3 runs (at most 128 atoms): from 58 s (1 face) to 8.6 min (15 faces) on 16 vCPUs (AMD EPYC), summing to 11 min.", "r²SCAN relaxation in a fixed cell (48 atoms, 6 k-points, cell with vacuum, 5 steps): 3 s on one H100 GPU.", "r²SCAN relaxation in a fixed cell, 4 runs (cell with vacuum): from 25 s (32 atoms, 15 k-points, 6 steps) to 1.7 min (144 atoms, 4 k-points, 6 steps) on 16 vCPUs (AMD EPYC), summing to 3.8 min.", "r²SCAN relaxation in a fixed cell, 3 runs (cell with vacuum): from 20 s (16 atoms, 15 k-points, 5 steps) to 2.8 min (96 atoms, 4 k-points, 7 steps) on 4 vCPUs (Intel Xeon), summing to 3.9 min.", "r²SCAN single point, 9 runs: from 8 s (16 atoms, 52 k-points) to 67 s (48 atoms, 8 k-points, cell with vacuum) on 4 vCPUs, summing to 4.3 min.", "r²SCAN single point, 7 runs (cell with vacuum): from 19 s (32 atoms, 36 k-points) to 71 s (144 atoms, 4 k-points) on 16 vCPUs (AMD EPYC), summing to 4.0 min.", "r²SCAN single point (16 atoms, 108 k-points): 3 s on one H100 GPU.", "r²SCAN single point with band energies, 4 runs (cell with vacuum): from 49 s (80 atoms, 8 k-points, bands at 18 k-points) to 2.2 min (144 atoms, 4 k-points, bands at 12 k-points) on 16 vCPUs (AMD EPYC), summing to 4.9 min.", "r²SCAN single point with band energies, 2 runs (16 atoms, bands at 1 k-point): 8 s (24 k-points) and 9 s (48 k-points) on 4 vCPUs (AMD EPYC).", "HSE06 single point with band energies (16 atoms, 24 k-points, bands at 3 k-points): 24 s on 16 vCPUs (Intel Xeon).", "HSE06 single point, 3 runs (cell with vacuum): from 92 s (16 atoms, 16 k-points) to 18 min (48 atoms, 6 k-points) on 16 vCPUs (AMD EPYC), summing to 27 min.", "HSE06 single point (96 atoms, 4 k-points, cell with vacuum): 31 min on 32 vCPUs (AMD EPYC).", "Together these used 31 vCPU-hours and 6 s of an H100.", "These runs were for 4 cuts of its faces together."]}}